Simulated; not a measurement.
{"material": "P6₂22 NbGe₂(0001) on Fm-3m NiSi₂(111)", "family": "joints between two conductors", "design": {"substrate": "NiSi2", "film": "NbGe2", "fit": 1}, "method": "One abrupt interface between two stoichiometric slabs in vacuum, at 0 K, with the film strained to the substrate. Indices are on the axes of each space group's standard setting. Each crystal was relaxed beforehand in r²SCAN+rVV10 in VASP. The learned potential PET-MAD ranked its faces and endings, and with D3 chose the arrangement, and but for magnetic metals and some other magnets set the film's thinning and inner displacements and each slab's far face, which DFT holds as they are. r²SCAN+rVV10 in our DFT code (PAW, 480 eV, dipole correction) relaxed up to 6 Å on each side of the interface, and the same atoms of each slab alone, for up to three pairs of endings. The values are those of the pair with the highest work of separation less the cost of its two cuts, which is the potential's less what the bare slabs gain in DFT.", "check_against_measurements": {"summary": "The works were compared with published values for 30 pairs. The 6 pairs of solid elements, whose values rest on estimated surface energies, were 0.27 J/m² off (root mean square), but the 24 of a metal on a carbide, nitride or boride, mostly measured as liquid drops and then raised by 28% (the median by which the solid metals' calculated surface energies exceed their liquids' measured surface tensions), were 1.3 J/m² too high on average, and their differences hardly beat predicting none (1.15 against 1.26 J/m²). The work functions of 41 faces, nearly all of elements, were 0.31 eV off, and 0.11 eV too low on average. Works between other compounds, and the distance, are unchecked. About a fifth of the library was added after this comparison: most of its magnets, ordered alloys and semimetals, every crystal of over 24 atoms, and those with Pr, Nd or a noble gas.", "properties": {"work of separation": {"bar": "missed, with an error in a change of 1.18 J/m², against a bar of 0.45 and 1.44 for predicting no change", "least_change_taken_as_resolved": "1.45 J/m²"}, "contact potential": {"bar": "missed, with an error in a change of 0.41 eV, against a bar of 0.30 and 0.82 for predicting no change", "least_change_taken_as_resolved": "0.45 eV"}}}, "warnings": ["Nothing tests how far the two crystals would react in time, or whether this interface could be grown. Other faces, endings or oxygen contents can give very different values."], "substrate": {"formula": "NiSi2", "space_group": "Fm-3m", "lattice_lengths_A": [5.375, 5.375, 5.375], "face": "(111)", "cells_in_the_ending": 1, "outer_planes_before_relaxing": "Si, Ni at 0.8 Å, Si at 1.6 Å", "on_the_relaxed_bare_face": "each element's outermost atom lies at a depth of 0.0 Å for Si and 0.7 Å for Ni", "bare_work_function_eV": 4.66}, "film": {"formula": "NbGe2", "space_group": "P6_222", "lattice_lengths_A": [4.957, 4.957, 6.768], "face": "(0001)", "cells_in_the_ending": 1, "outer_planes_before_relaxing": "NbGe₂, NbGe₂ at 2.3 Å", "on_the_relaxed_bare_face": "each element's outermost atom lies at a depth of 0.0 Å for Ge and 0.3 Å for Nb", "note": "The lattice lengths are the unstrained crystal's, and the bare levels the strained film's.", "bare_work_function_eV": 4.34}, "fit": "4 cells of NbGe₂(0001) on 7 of NiSi₂(111), with [11-20] along [2-31], in 87.6 Å² and 156 atoms; the film is strained by +1.4% and +1.4% in the plane and −0.5% along its normal", "values": {"work_of_separation_J_per_m2": 2.31, "shortest_distance_across_A": 2.39, "contact_potential_eV": -0.32}, "standard_errors": {}, "definitions": {"work_of_separation_J_per_m2": "The energy to part the interface into two relaxed slabs, with the film still strained.", "shortest_distance_across_A": "The shortest distance between an atom of the substrate and one of the film.", "contact_potential_eV": "The film's work function less the substrate's, on the bare faces that join."}, "search": ["the learned potential PET-MAD, with D3's dispersion, relaxed 32 placings, and has a work of separation of 2.60 J/m² for this one", "NiSi₂ ends, before relaxing and in one cell of its face, in Si, Ni at 0.8 Å, Si at 1.6 Å", "NbGe₂ ends, before relaxing and in one cell of its face, in NbGe₂, NbGe₂ at 2.3 Å", "NbGe₂ is chiral, and the search may have laid it in either hand"], "other_endings": [], "bonding": "shortest distance across 2.39 Å (Ge–Si, the film's atom first); contacts within 1.17 times their covalent radii and 0.7 Å of both atoms' shortest: Ge–Si 6.9 per nm² at 2.39–2.54 Å, Nb–Si 8.0 per nm² at 2.53–3.01 Å, Ge–Ni 2.3 per nm² at 2.59–2.82 Å, Nb–Ni 3.4 per nm² at 3.04–3.18 Å", "structure": {"cell_A": [[-1.9, 9.874, 0.0], [-7.601, -6.582, 0.0], [0.0, 0.0, 38.4]], "symbols": "Si Ni Si Si Ni Si Si Ni Si Si Ni Si Si Ni Si Si Ni Si Si Ni Si Si Ni Si Si Ni Si Si Ni Si Si Ni Si Si Ni Si Si Ni Si Si Ni Si Si Ni Si Si Ni Si Si Ni Si Si Ni Si Si Ni Si Si Ni Si Si Ni Si Si Ni Si Si Ni Si Si Ni Si Si Ni Si Si Ni Si Si Ni Si Si Ni Si Nb Ge Ge Nb Ge Ge Nb Ge Ge Nb Ge Ge Nb Ge Ge Nb Ge Ge Nb Ge Ge Nb Ge Ge Nb Ge Ge Nb Ge Ge Nb Ge Ge Nb Ge Ge Nb Ge Ge Nb Ge Ge Nb Ge Ge Nb Ge Ge Nb Ge Ge Nb Ge Ge Nb Ge Ge Nb Ge Ge Nb Ge Ge Nb Ge Ge Nb Ge Ge Nb Ge Ge", "substrate_atoms": 84, "positions_from_the_learned_potential_A": [[-5.7, -1.09, 7.12], [-5.7, -3.29, 7.88], [-3.8, -2.19, 8.6], [-5.7, -3.29, 10.17], [-3.8, -2.19, 10.96], [-5.7, -1.1, 11.71], [-3.8, -2.19, 13.26], [-5.71, -1.11, 14.02], [-5.7, -3.3, 14.83], [-5.74, -1.1, 16.37], [-5.72, -3.31, 17.13], [-3.87, -2.27, 17.93], [-7.6, 2.2, 7.12], [-7.6, 0.0, 7.88], [-5.7, 1.1, 8.6], [-7.6, 0.0, 10.17], [-5.7, 1.1, 10.96], [-7.6, 2.2, 11.71], [-5.7, 1.1, 13.27], [-7.59, 2.22, 14.04], [-7.61, 0.0, 14.71], [-7.56, 2.24, 16.41], [-7.65, 0.04, 16.93], [-5.71, 1.06, 17.75], [-3.8, 2.2, 7.12], [-3.8, 0.0, 7.88], [-1.9, 1.1, 8.6], [-3.8, 0.0, 10.17], [-1.9, 1.1, 10.96], [-3.8, 2.2, 11.71], [-1.89, 1.1, 13.27], [-3.79, 2.19, 14.04], [-3.8, -0.02, 14.74], [-3.78, 2.15, 16.4], [-3.81, -0.07, 16.96], [-1.91, 1.04, 17.93], [-5.7, 5.49, 7.12], [-5.7, 3.3, 7.88], [-3.8, 4.39, 8.6], [-5.7, 3.29, 10.17], [-3.8, 4.39, 10.96], [-5.7, 5.49, 11.71], [-3.81, 4.38, 13.26], [-5.71, 5.49, 14.02], [-5.68, 3.3, 14.8], [-5.7, 5.48, 16.36], [-5.61, 3.33, 17.06], [-3.68, 4.45, 17.92], [-7.6, -4.38, 7.12], [-0.0, 0.0, 7.88], [-7.6, 4.39, 8.6], [-0.0, 0.0, 10.17], [-7.6, 4.39, 10.96], [-7.6, -4.39, 11.71], [-7.61, 4.4, 13.27], [-7.61, -4.39, 14.06], [-7.6, -6.58, 14.83], [-7.61, -4.4, 16.43], [-7.6, -6.57, 17.12], [-7.52, 4.41, 17.92], [-1.9, 5.49, 7.12], [-1.9, 3.3, 7.88], [-7.6, -2.19, 8.6], [-1.9, 3.29, 10.17], [-7.6, -2.19, 10.96], [-1.9, 5.49, 11.71], [-7.61, -2.2, 13.27], [-1.92, 5.47, 14.01], [-1.9, 3.29, 14.84], [-1.92, 5.51, 16.34], [-1.88, 3.29, 17.14], [-7.65, -2.12, 17.89], [-1.9, -1.09, 7.12], [-3.8, 6.59, 7.88], [-1.9, 7.68, 8.6], [-3.8, 6.58, 10.17], [-1.9, 7.68, 10.96], [-1.9, -1.1, 11.71], [-1.89, 7.68, 13.26], [-1.88, -1.1, 14.01], [-3.81, 6.59, 14.78], [-1.9, -1.1, 16.35], [-3.82, 6.6, 17.07], [-1.96, 7.74, 17.88], [-3.91, 2.7, 31.06], [-1.98, 0.51, 31.28], [-1.09, 3.26, 31.28], [-1.53, 1.88, 28.94], [-3.43, 4.11, 28.98], [-9.13, 2.93, 28.98], [-1.06, -0.6, 26.73], [-2.97, 1.57, 26.73], [-7.7, -4.41, 26.73], [-3.89, 2.72, 24.5], [-2.01, 0.48, 24.5], [-1.04, 3.26, 24.51], [-1.54, 1.87, 22.31], [-3.49, 4.12, 22.18], [-9.13, 2.96, 22.27], [-0.98, -0.49, 20.02], [-3.05, 1.67, 20.07], [-7.68, -4.44, 20.09], [-6.76, -5.53, 31.06], [-6.73, 2.15, 31.28], [-5.84, 4.9, 31.28], [-6.28, 3.52, 28.94], [-6.28, -4.12, 28.98], [-4.38, 1.28, 28.98], [-5.81, 1.05, 26.73], [-7.72, 3.22, 26.73], [-4.85, 3.82, 26.73], [-6.76, -5.54, 24.49], [-6.76, 2.16, 24.51], [-5.76, 4.93, 24.48], [-6.27, 3.54, 22.27], [-6.3, -4.15, 22.27], [-4.33, 1.31, 22.35], [-5.8, 1.05, 20.25], [-7.74, 3.12, 20.05], [-4.99, 3.7, 19.85], [-7.71, -0.59, 31.06], [-5.78, -2.79, 31.28], [-4.89, -0.03, 31.28], [-5.33, -1.42, 28.94], [-7.23, 0.82, 28.98], [-5.33, 6.22, 28.98], [-4.86, -3.89, 26.73], [-6.77, -1.72, 26.73], [-3.9, -1.12, 26.73], [-7.72, -0.61, 24.5], [-5.82, -2.8, 24.5], [-4.84, -0.05, 24.52], [-5.31, -1.42, 22.3], [-7.29, 0.8, 22.33], [-5.29, 6.26, 22.18], [-4.95, -3.85, 20.02], [-6.7, -1.61, 20.05], [-3.84, -0.89, 19.95], [-2.96, -2.24, 31.06], [-2.93, 5.44, 31.28], [-2.04, 8.19, 31.28], [-2.48, 6.81, 28.94], [-2.48, -0.82, 28.98], [-8.18, -2.01, 28.98], [-2.01, 4.34, 26.73], [-3.92, 6.51, 26.73], [-8.65, 0.52, 26.73], [-2.95, -2.24, 24.48], [-2.98, 5.43, 24.46], [-2.0, 8.16, 24.48], [-2.52, 6.8, 22.2], [-2.48, -0.87, 22.22], [-8.16, -2.0, 22.24], [-1.95, 4.21, 20.01], [-3.94, 6.55, 19.68], [-8.54, 0.39, 19.97]], "relaxed_positions_A": [[-5.7, -1.09, 7.12], [-5.7, -3.29, 7.88], [-3.8, -2.19, 8.6], [-5.7, -3.29, 10.17], [-3.8, -2.19, 10.96], [-5.7, -1.1, 11.71], [-3.79, -2.21, 13.27], [-5.7, -1.12, 14.02], [-5.69, -3.32, 14.85], [-5.69, -1.14, 16.37], [-5.69, -3.34, 17.13], [-3.84, -2.27, 17.95], [-7.6, 2.2, 7.12], [-7.6, 0.0, 7.88], [-5.7, 1.1, 8.6], [-7.6, 0.0, 10.17], [-5.7, 1.1, 10.96], [-7.6, 2.2, 11.71], [-5.69, 1.09, 13.28], [-7.57, 2.22, 14.05], [-7.59, -0.0, 14.74], [-7.55, 2.22, 16.43], [-7.59, 0.01, 16.95], [-5.66, 1.04, 17.74], [-3.8, 2.2, 7.12], [-3.8, 0.0, 7.88], [-1.9, 1.1, 8.6], [-3.8, 0.0, 10.17], [-1.9, 1.1, 10.96], [-3.8, 2.2, 11.71], [-1.89, 1.08, 13.28], [-3.78, 2.18, 14.06], [-3.78, -0.05, 14.78], [-3.74, 2.16, 16.43], [-3.77, -0.07, 17.0], [-1.86, 1.05, 17.95], [-5.7, 5.49, 7.12], [-5.7, 3.3, 7.88], [-3.8, 4.39, 8.6], [-5.7, 3.29, 10.17], [-3.8, 4.39, 10.96], [-5.7, 5.49, 11.71], [-3.8, 4.37, 13.27], [-5.69, 5.47, 14.03], [-5.65, 3.28, 14.85], [-5.67, 5.46, 16.37], [-5.59, 3.31, 17.14], [-3.65, 4.42, 17.91], [-7.6, -4.38, 7.12], [-0.0, 0.0, 7.88], [-7.6, 4.39, 8.6], [-0.0, 0.0, 10.17], [-7.6, 4.39, 10.96], [-7.6, -4.39, 11.71], [-7.6, 4.39, 13.27], [-7.6, -4.4, 14.06], [-7.59, -6.6, 14.86], [-7.58, -4.42, 16.44], [-7.57, -6.61, 17.14], [-7.51, 4.39, 17.93], [-1.9, 5.49, 7.12], [-1.9, 3.3, 7.88], [-7.6, -2.19, 8.6], [-1.9, 3.29, 10.17], [-7.6, -2.19, 10.96], [-1.9, 5.49, 11.71], [-7.6, -2.21, 13.28], [-1.91, 5.47, 14.02], [-1.88, 3.28, 14.87], [-1.88, 5.49, 16.36], [-1.84, 3.29, 17.15], [-7.58, -2.18, 17.9], [-1.9, -1.09, 7.12], [-3.8, 6.59, 7.88], [-1.9, 7.68, 8.6], [-3.8, 6.58, 10.17], [-1.9, 7.68, 10.96], [-1.9, -1.1, 11.71], [-1.88, 7.68, 13.27], [-1.87, -1.12, 14.02], [-3.8, 6.57, 14.83], [-1.87, -1.12, 16.37], [-3.8, 6.58, 17.12], [-1.9, 7.68, 17.86], [-3.96, 2.73, 31.11], [-2.03, 0.54, 31.33], [-1.14, 3.29, 31.33], [-1.58, 1.91, 28.99], [-3.48, 4.15, 29.03], [-9.18, 2.96, 29.03], [-1.11, -0.56, 26.78], [-3.02, 1.61, 26.78], [-7.75, -4.38, 26.78], [-3.94, 2.75, 24.54], [-2.07, 0.51, 24.55], [-1.08, 3.3, 24.55], [-1.58, 1.91, 22.35], [-3.52, 4.15, 22.22], [-9.18, 3.0, 22.31], [-1.05, -0.48, 20.1], [-3.07, 1.68, 20.09], [-7.74, -4.43, 20.07], [-6.81, -5.5, 31.11], [-6.78, 2.19, 31.33], [-5.89, 4.94, 31.33], [-6.33, 3.56, 28.99], [-6.33, -4.08, 29.03], [-4.43, 1.32, 29.03], [-5.86, 1.08, 26.78], [-7.77, 3.25, 26.78], [-4.9, 3.85, 26.78], [-6.81, -5.5, 24.54], [-6.83, 2.19, 24.55], [-5.82, 4.95, 24.51], [-6.32, 3.54, 22.28], [-6.36, -4.1, 22.27], [-4.39, 1.33, 22.37], [-5.86, 1.09, 20.26], [-7.83, 3.19, 20.07], [-5.04, 3.82, 19.86], [-7.76, -0.56, 31.11], [-5.83, -2.75, 31.33], [-4.94, 0.0, 31.33], [-5.38, -1.38, 28.99], [-7.28, 0.86, 29.03], [-5.38, 6.25, 29.03], [-4.91, -3.85, 26.78], [-6.82, -1.68, 26.78], [-3.95, -1.09, 26.78], [-7.77, -0.57, 24.54], [-5.89, -2.78, 24.54], [-4.88, -0.01, 24.56], [-5.37, -1.37, 22.33], [-7.33, 0.85, 22.36], [-5.36, 6.28, 22.2], [-4.99, -3.83, 20.05], [-6.76, -1.53, 20.05], [-3.91, -0.9, 19.99], [-3.01, -2.21, 31.11], [-2.98, 5.48, 31.33], [-2.09, 8.23, 31.33], [-2.53, 6.85, 28.99], [-2.53, -0.79, 29.03], [-8.23, -1.98, 29.03], [-2.06, 4.38, 26.78], [-3.97, 6.55, 26.78], [-8.7, 0.56, 26.78], [-3.02, -2.22, 24.53], [-3.03, 5.47, 24.51], [-2.04, 8.2, 24.53], [-2.57, 6.84, 22.24], [-2.54, -0.85, 22.27], [-8.2, -1.99, 22.27], [-2.03, 4.27, 20.07], [-3.93, 6.62, 19.71], [-8.64, 0.39, 20.01]], "largest_force_eV_per_A": 0.074}, "run_times": ["structure search with the learned potential PET-MAD and D3 (156 atoms): 226 s on 16 vCPUs (AMD EPYC).", "r²SCAN+rVV10 relaxation of a slab in our DFT code, 3 runs (72 to 156 atoms): 80 to 542 s each on 16 vCPUs (AMD EPYC, Intel Xeon).", "r²SCAN+rVV10 single point of a slab in our DFT code, 3 runs (72 to 156 atoms): 170 to 726 s each on 16 vCPUs (Intel Xeon)."]}